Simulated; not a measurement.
{"formula": "YMg2Ti3S8", "space_group": "R-3m", "property": "electric field gradients and quadrupole couplings", "method": {"name": "r²SCAN", "program": "dft", "known_error": "In our tests on 74 crystals, none a known magnet or with a U, 83 quadrupole couplings lay typically 10% from the measured ones, but small ones can be far off, and in four salts with nearly degenerate d orbitals Fe's Mössbauer splittings were mostly 1.6 to 3 times too large."}, "notes": ["The gradients are for atoms at rest. Vzz is the tensor's principal value of largest size. A coupling is the size of eQVzz/h, for the isotope's tabulated quadrupole moment Q (Stone, IAEA, INDC(NDS)-0833, 2021). A site's number counts its element's sites in the structure's order.", "The gradients are those of the magnetic state, whose order, uneven filling of the orbitals or slight distortion can give a site a gradient or an asymmetry that the structure's symmetry forbids. Where it makes a site's atoms differ, the largest is given. An NQR line leaves out the hyperfine field of that order, which would split it.", "The remaining notes are on the crystal's structure and ground state.", "r²SCAN can choose the wrong magnetic order, or give one to a crystal that really has none."], "caution": "The crystal's structure or ground state is in some doubt; see the notes after the results.", "values": {"sites": {"Y": {"Vzz_1e21_V_per_m2": -2.97, "asymmetry": 0.0}, "Mg": {"Vzz_1e21_V_per_m2": -0.65, "asymmetry": 0.0, "isotope": "25Mg", "quadrupole_coupling_size_MHz": 3.13, "highest_NQR_line_MHz": 0.938}, "Ti": {"Vzz_1e21_V_per_m2": 5.05, "asymmetry": 0.39, "Vzz_axis": "at right angles to c", "isotope": "49Ti", "quadrupole_coupling_size_MHz": 30.2, "highest_NQR_line_MHz": 6.36}, "S1": {"Vzz_1e21_V_per_m2": 0.39, "asymmetry": 0.0, "isotope": "33S", "quadrupole_coupling_size_MHz": 0.661, "highest_NQR_line_MHz": 0.33}, "S2": {"Vzz_1e21_V_per_m2": -2.42, "asymmetry": 0.34, "isotope": "33S", "quadrupole_coupling_size_MHz": 4.06, "highest_NQR_line_MHz": 2.07}}}, "structure": {"cell": {"a": 7.385, "c": 18.716}, "sites": [["Y", "3a", 0, 0, 0], ["Mg", "6c", 0, 0, 0.3719], ["Ti", "9d", 0.5, 0, 0.5], ["S", "6c", 0, 0, 0.2402], ["S", "18h", 0.1604, 0.8396, 0.0931]], "relaxed_in": "r²SCAN", "starting_structure": "a calculated one from the Materials Project"}, "ground_state": {"method": "r²SCAN", "program": "dft", "energy_above_hull_meV_per_atom": 71, "magnetic_order": "antiferromagnetic"}, "notes_on_the_results": {"notes": ["The remaining notes are on the crystal's structure and ground state.", "Calculated moments can open a gap as narrow as this crystal's in one that is really a metal, as r²SCAN's do in TaSe₂, though a real gap may also be wider."]}, "run_times": {"this_property": ["r²SCAN single point with electric field gradients (28 atoms, 64 k-points, spin-polarised): 17 s on 16 vCPUs (AMD EPYC)."]}}